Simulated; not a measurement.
{"formula": "Au2PdGa", "space_group": "P4/mmm", "property": "optical response and colour of a metal", "method": {"name": "r²SCAN", "program": "dft", "known_error": "In our tests on 21 metals, its reflectance near 633 nm missed the measured one by 4 percentage points in the median, but by 19 to 28 in copper, TiN and AuAl₂, and in an earlier test by 38 in VN."}, "notes": ["The spectrum is that of independent particles, without local fields or spin–orbit coupling. The free electrons' damping isn't calculated, but taken as 0.1 eV. The transitions between bands are smeared by 0.1 eV, and their lifetimes, which would smooth peaks and dips, are left out.", "A reflectance is a flat surface's at normal incidence, and the colour is that of its mirror reflection in daylight. They and ε are means over polarisations. The film is free-standing and has that mean ε, and the sunlight is AM1.5G. The sphere is far smaller than the wavelength, and a value for a range is a mean over photon energy. The dip is the lowest clear local minimum from 390 to 750 nm, and its place is only rough.", "r²SCAN puts the filled d bands of Au too high, so any transitions from them begin too low, in a true metal by some tenths of an eV.", "The lowest plasmon is taken as the first energy at which ε₁ rises through zero with an ε₂ under 2, or under 5 if that zero is sharp."], "values": {"unscreened_plasma_energy_of_free_electrons_eV": 6.08, "least_unscreened_plasma_energy_over_polarisations_eV": 5.23, "polarisation_of_plasmon_and_onset": "across c", "lowest_plasmon_eV": null, "interband_onset_eV": null, "reflectance_percent": {"450 nm": 45, "550 nm": 54, "633 nm": 58, "650 nm": 58}, "permittivity_at_633_nm": {"ε1": -4.2, "ε2": 20}, "dip_in_reflectance": {"wavelength_nm": 470, "reflectance_percent": 45}, "interband_ε2": {"0.5 eV": 25, "0.75 eV": 15, "1 eV": 12, "1.25 eV": 20, "1.5 eV": 25, "2 eV": 19, "3 eV": 16, "5 eV": 6.6}, "plasmonic_quality_−ε1/ε2_at_633_nm": 0.21, "colour_CIELAB": {"L*": 78, "a*": 2, "b*": 8, "C*": 9}, "sunlight_absorbed_by_an_opaque_piece_percent": 40, "daylight_through_a_10_nm_film_percent": 28, "width_of_hyperbolic_range_eV": 0.0, "absorption_of_a_small_sphere_in_water_um2_per_um3": {"400 to 700 nm": 16, "700 to 1350 nm": 5.8}, "mean_interband_ε2_from_800_to_2500_nm": 18}, "structure": {"cell": {"a": 4.023, "c": 3.993}, "sites": [["Au", "2e", 0, 0.5, 0.5], ["Pd", "1a", 0, 0, 0], ["Ga", "1c", 0.5, 0.5, 0]], "relaxed_in": "r²SCAN", "starting_structure": "a calculated one from the Alexandria database"}, "ground_state": {"method": "r²SCAN", "program": "dft", "energy_above_hull_meV_per_atom": 98, "magnetic_order": "none"}, "notes_on_the_results": {"notes": ["The free electrons' plasma energy is 6.08 eV (6.5 across c and 5.2 along c). The plasmon is given for light polarised across c, where the crystal conducts best. That polarisation's ε₁ first rises through zero at 2.62 eV, but with an ε₂ of 13 that is too damped to count as a plasmon. That polarisation has no plasmon up to 24 eV.", "Up to 8 eV, the mean ε₂ of the transitions between bands has local peaks of 25 at 1.5 eV and 16 at 3.1 eV. For light polarised across c, the ε₂ of the transitions between bands is already over 1 at 0.3 eV, the lowest energy that is looked at, so no onset is given.", "The absorption of a small sphere of it in water has no strong, clear peak between 0.5 and 5 eV, but rises to 73 μm² per μm³ by 5 eV. The sphere's plasmon needs ε₁ near −3.5 and a small ε₂.", "From 1.03 eV to 1.75 eV, ε₁ is negative for one polarisation and positive for another, and that is the widest of several such stretches. But to count as hyperbolic it has to be larger in size than ε₂ in both, and no such range is 0.05 eV wide. Within that stretch it comes nearest at 1.12 eV, where ε is −12 + 21i across c and 7.1 + 11i along c.", "The remaining notes are on the crystal's structure and ground state.", "Another structure of this formula, one from Alexandria in space group Fmmm, lies 50 meV per atom below the crystal."]}, "run_times": {"this_property": ["r²SCAN single point with independent-particle optics (4 atoms, 896 k-points, 448-point k-mesh for the optics, 62 bands, k·p interpolation between the k-points): 36 s on 4 vCPUs (Intel Xeon)."]}}